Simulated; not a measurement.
{"formula": "ScRu", "space_group": "Pm-3m", "property": "relaxed structure and ground state", "method": {"name": "rev-vdW-DF2", "program": "VASP 6.6.1", "in_general": "The crystal is relaxed with density functional theory in VASP, a plane-wave PAW code, using rev-vdW-DF2, a nonlocal van der Waals functional, with spin. DFT starts from a learned potential's guess (PET-MAD or PET-OMat) where that lies near the starting structure, and from the starting structure too where the guess goes far. A few collinear magnetic orders are tried wherever a moment survives, and the relaxation keeps the starting symmetry unless such an order lowers it. All this is at 0 K, for perfectly ordered crystals, without zero-point energy, spin–orbit coupling or a Hubbard U. VASP gives the energies, forces and stresses, and our own optimiser moves the atoms and the cell, with the stress corrected for the finite cutoff."}, "values": {"volume_Å3_per_atom": 16.17, "density_g_per_cm3": 7.5, "formation_energy_eV_per_atom": -0.547, "band_gap_eV": 0.0, "magnetic_order": "none"}, "structure": {"cell": {"a": 3.186}, "sites": [["Sc", "1a", 0, 0, 0], ["Ru", "1b", 0.5, 0.5, 0.5]], "relaxed_in": "rev-vdW-DF2", "starting_structure": "a measured one from the Crystallography Open Database", "before_relaxation": {"space_group": "Pm-3m", "cell": {"a": 3.203}, "sites": [["Sc", "1a", 0, 0, 0], ["Ru", "1b", 0.5, 0.5, 0.5]]}}, "measured": ["Measured at an unlisted temperature: a = 3.203 Å (Transactions of the Metallurgical Society of AIME 224, 1082, 1962; COD 1523180). The relaxed volume is 1.6% smaller."], "notes_on_the_results": {"notes": ["Relaxed ScRu: space group Pm-3m, 2 atoms in the primitive cell, 16.17 Å³ per atom, 7.50 g/cm³", "Neighbours: Sc has 8 Ru at 2.76 Å and 6 Sc at 3.19 Å. Ru has 8 Sc at 2.76 Å and 6 Ru at 3.19 Å.", "Formation energy: −0.547 eV per atom, from hcp Sc (space group P6_3/mmc) and hcp Ru (space group P6_3/mmc).", "Magnetism: no moments. No lower state came from starting with parallel or opposed spins.", "Band gap (rev-vdW-DF2): none, so it is a metal. The density of states at the Fermi level, averaged over about 0.1 eV, is 0.90 per eV per atom."]}, "run_times": {"this_calculation": ["VASP, rev-vdW-DF2 single point, 9 runs (light settings): from 9 s (2 atoms, 128 k-points, spin-polarised) to 57 s (4 atoms, 686 k-points, spin-polarised) on 16 vCPUs, summing to 4.3 min.", "The learned potential PET-OMat, finite-difference Hessian to precondition DFT's relaxation, 2 runs (2 atoms): 12 to 13 s each on 4 vCPUs (AMD EPYC).", "VASP, rev-vdW-DF2 relaxation, 2 runs (2 atoms, 3 steps): 44 s (1,372 k-points) and 52 s (3,456 k-points) on 16 vCPUs.", "VASP, rev-vdW-DF2 single point with band energies (2 atoms, 1,372 k-points, bands at 140 k-points): 25 s on 16 vCPUs (AMD EPYC).", "Together these used 1.7 vCPU-hours."]}}